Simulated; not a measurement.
{"material": "amorphous Zn₄₆Mg₂₈Hf₂₁In₅ oxide", "nominal_atomic_percent": {"Hf": 9.4, "In": 2.24, "Mg": 12.53, "O": 55.26, "Zn": 20.58}, "how_its_cells_were_made": "The learned potential PET-MAD-S 1.6 cooled 6 melts of about 100 atoms (starting temperature 3500 to 4300 K) at 78 to 95 K/ps, with its pressure corrected to DFT's, to 45% of their starting temperature, and then to 300 K in a few ps. VASP, in r²SCAN+rVV10 without spin, then relaxed each glass's atoms and volume at 0 K. Springs kept the hot anions from pairing. So fast a quench leaves more disorder than a real glass has, and the composition may really crystallise or unmix.", "cell": "Number 4 of 6. One cell's values scatter about the glass's.", "atoms_in_the_cell": {"Hf": 9, "In": 2, "Mg": 13, "O": 54, "Zn": 20}, "structure": {"method": "A learned potential's quench, last relaxed in r²SCAN+rVV10 by our DFT code.", "cubic_cell_side_angstrom": 10.645, "positions_angstrom": {"Hf": [[9.29, 5.2, 0.89], [0.96, 3.02, 10.58], [6.41, 3.75, 1.61], [4.15, 1.03, 0.17], [2.58, 8.74, 8.62], [5.77, 7.19, 4.12], [1.3, 10.51, 2.39], [5.8, 6.22, 9.98], [2.1, 0.58, 5.52]], "In": [[10.64, 6.01, 6.28], [2.58, 7.9, 5.54]], "Mg": [[5.28, 2.36, 4.68], [3.93, 3.77, 10.03], [8.69, 3.6, 8.55], [3.44, 8.58, 0.86], [7.84, 8.13, 5.85], [0.51, 5.04, 3.4], [7.85, 5.14, 4.23], [4.33, 10.19, 3.48], [8.52, 8.6, 10.06], [9.02, 2.93, 5.43], [5.94, 10.43, 6.01], [5.53, 9.39, 9.14], [5.27, 6.91, 6.97]], "O": [[10.36, 9.49, 3.34], [8.04, 10.11, 5.97], [7.32, 5.19, 0.22], [7.73, 1.98, 1.68], [0.25, 3.9, 1.77], [5.83, 8.51, 5.66], [2.47, 7.3, 10.06], [0.15, 0.22, 6.22], [9.68, 3.71, 10.23], [9.34, 1.63, 3.98], [4.52, 3.62, 6.05], [5.9, 5.46, 3.07], [8.25, 4.36, 2.42], [9.06, 2.19, 7.26], [5.16, 7.9, 0.11], [10.19, 6.53, 2.23], [2.5, 4.56, 3.44], [4.62, 5.55, 8.54], [4.73, 5.03, 0.69], [8.66, 10.53, 9.54], [6.77, 6.04, 5.9], [1.8, 1.38, 3.66], [6.21, 0.29, 7.97], [0.26, 1.03, 1.14], [4.07, 0.85, 5.77], [3.96, 2.04, 8.97], [1.53, 8.64, 1.49], [9.81, 4.68, 4.84], [8.06, 9.12, 1.24], [3.35, 10.62, 1.78], [9.5, 7.74, 6.84], [4.89, 8.42, 2.78], [5.84, 10.5, 0.24], [2.5, 9.55, 4.15], [5.61, 2.57, 0.13], [0.84, 1.63, 9.18], [3.42, 10.02, 9.85], [7.13, 3.22, 4.92], [9.55, 6.9, 10.27], [6.79, 3.7, 8.32], [4.85, 3.0, 2.83], [1.13, 6.71, 4.59], [7.81, 7.39, 3.95], [1.82, 2.44, 6.35], [4.37, 8.28, 7.98], [7.12, 7.56, 8.94], [9.56, 5.07, 7.72], [2.04, 4.32, 9.6], [5.93, 0.52, 4.07], [2.13, 9.52, 6.8], [2.81, 2.52, 0.8], [0.49, 9.14, 9.17], [4.09, 6.54, 5.26], [1.78, 6.84, 7.28]], "Zn": [[8.94, 8.15, 2.63], [9.51, 10.52, 4.79], [0.64, 7.62, 10.62], [6.37, 4.23, 6.55], [3.56, 2.38, 7.19], [0.3, 1.94, 7.39], [8.71, 6.58, 8.37], [10.59, 9.26, 7.26], [9.64, 2.44, 2.24], [3.37, 4.74, 5.13], [7.48, 1.36, 3.56], [7.66, 0.53, 0.46], [2.85, 2.71, 2.73], [8.18, 0.47, 7.67], [10.55, 0.18, 9.98], [5.99, 2.05, 8.74], [4.07, 5.04, 2.47], [0.82, 7.79, 3.07], [6.19, 8.91, 1.44], [2.64, 5.84, 8.69]]}}, "density": {"method": "The volume that VASP's r²SCAN+rVV10 gave after the learned potential's quench.", "known_error": "It was 4% from the measured density (root mean square) in 45 oxide glasses and dense films.", "g_per_cm3": 5.95}, "thermal_conductivity": {"method": "Calculated by the harmonic theory of Allen and Feldman, in r²SCAN+rVV10 without spin, by our plane-wave PAW DFT code. That relaxed the cell's atoms again at its volume, to 0.003 eV/Å, and found its force constants by perturbation theory, at 500 eV and Γ. They were interpolated to 4×4×4 wavevectors, with the long-ranged forces of the Born charges. A mode's diffusivity sums its couplings to the others by the heat flux, and we gave that sum's delta function a Gaussian's standard deviation of 1.1 meV, which is four spacings of the lower half of the modes. The modes have Bose–Einstein statistics, and the structure is frozen at every temperature. Anharmonicity, the long free paths of sound waves, any electrons' heat and a film's interfaces are left out.", "known_error": "It usually reads low, and it failed its check on films. For about 55 bulk oxide glasses at room temperature, it gave a median 0.8 of the measured value, and 0.65 to 1.1 for eight in ten. About a quarter of those were measured as diffusivities, which we multiplied by our own heat capacities. For 19 oxide and nitride films the median was 0.8 too, but that range was 0.5 to 1.6, and it predicted the changes between one laboratory's films no better than assuming none. In–Zn and In–Ga–Zn oxides read 0.45 to 0.75, and no oxide of Hf or Zr could be checked. Other temperatures are nearly unchecked, and the cold values can be much lower still, as Si₃N₄'s was at 100 K.", "at_300_k_w_per_m_k": 0.765, "along_x_y_and_z_at_300_k_w_per_m_k": [0.757, 0.752, 0.787], "by_temperature_w_per_m_k": {"100 K": 0.403, "150 K": 0.546, "200 K": 0.647, "250 K": 0.717, "300 K": 0.765, "400 K": 0.824, "500 K": 0.856, "600 K": 0.874}}, "dielectric_response": {"method": "Perturbation theory in r²SCAN+rVV10 by our DFT code, on a shifted 2×2×2 mesh, with the ions' part from the harmonic modes at Γ. One soft mode can dominate that part in a cell.", "known_error": "These weren't themselves checked against measurements. In 356 oxide cells both constants were a median 2% above those of a method in VASP, whose static constant erred by about 25% against measured oxides. That one was 1.6 to 1.8 times too high for five of nine films with much La or Zr, and only 0.4 to 0.6 of the four highest measured constants, those of Nb₂O₅, SrTa₂O₆, LaLuO₃ and a bismuth borate.", "electronic_dielectric_constant": 3.79, "static_dielectric_constant": 13.6, "mean_born_charges_e": {"Hf": 4.7, "In": 3.05, "Mg": 2.05, "O": -2.14, "Zn": 2.01}}, "run_times": ["r²SCAN+rVV10 relaxation, perturbation theory with a field and Allen–Feldman sums in our DFT code (98 atoms): 729 s on 16 vCPUs (Intel Xeon)."]}